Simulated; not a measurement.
{"title": "H* + H* → H₂(g), at two bonded surface atoms (Ge–H and Sn–H) on H-covered Ge(110)", "sort": "recombinative desorption", "process": "epitaxy on Ge from the vapour, or its doping, pretreatment or contamination", "equation": "H* + H* → H₂(g)", "surface": "H-covered Ge(110): unreconstructed. Each dangling bond bears H. The site is two bonded surface atoms (Ge and Sn), which each bear H. In the equation, * marks a group on the surface.", "series": [{"series": "recombinative desorption, as the site's atoms change (reaction: H* + H* → H₂(g); crystal: Ge; face: (110); cover of the other sites: H; site: two bonded surface atoms)", "what_changes": "the site's atoms", "here": "at two bonded surface atoms (Ge–H and Sn–H)"}, {"series": "recombinative desorption, as the face changes (reaction: H* + H* → H₂(g); crystal: Ge; cover of the other sites: H; site's atoms: Ge and Sn)", "what_changes": "the face", "here": "(110), at two bonded surface atoms (Ge–H and Sn–H)"}, {"series": "recombinative desorption, as the reaction changes (crystal: Ge; face: (110); cover of the other sites: H; site: two bonded surface atoms; site's atoms: Ge and Sn)", "what_changes": "the reaction", "here": "H* + H* → H₂(g), at two bonded surface atoms (Ge–H and Sn–H)"}, {"series": "recombinative desorption, as the site changes (reaction: H* + H* → H₂(g); crystal: Ge; face: (110); cover of the other sites: H; site's atoms: Ge and Sn)", "what_changes": "the site", "here": "at two bonded surface atoms (Ge–H and Sn–H)"}], "method": {"slab": "The slab has 5 atomic layers, and was built at the bulk's r²SCAN+rVV10 lattice constants. Its lowest layer is held, as is the underside's ending of H. The top's reconstruction and cover were chosen, and weren't tested against others. For this record DFT relaxed all but the 24 held atoms of the slab's 84 (SnGe₅₉H₂₄), in a periodic cell of 12.00 by 11.31 Å at 90° (1.36 nm²) that is 25 Å high.", "dft": "Plane-wave PAW DFT in our DFT code, with a cutoff of 510 eV (around which the plane waves fade out), a 2×2 mesh of k-points shifted from Γ by 0.5 and 0.5 of a step, Gaussian smearing of 0.02 eV and a dipole correction. Each gas is one molecule in a box, at the same cutoff. Structures were converged on r²SCAN+rVV10's own forces, to 0.03 eV/Å unless a doubt says otherwise, by our optimiser, in which a learned potential only chooses the next point. Each energy is then a single point with a search for lower electronic states, magnetic ones included. The values in HSE06-D3(BJ), rev-vdW-DF2 and RPBE are such single points on r²SCAN+rVV10's structures, and not those methods' own minima or saddles. RPBE has no dispersion term, so can put a state that dispersion binds, as it does a large adsorbed molecule, far too high.", "search": "Paths were searched with the potential PET-MAD (PET-MAD-S 1.6, learned from r²SCAN without spin), with D3(BJ) added. From 3 choices of reacting atoms it relaxed 189 poses with the bonds half made, tried to climb from 3 of them to saddles, and drove the bonds from 20 other starts, and found 23 paths, repeats included. 2 of the lowest paths were then tried in DFT. The record gives one that runs downhill from the gas if there is one, and otherwise the lowest, preferring those without side reactions. Each saddle has a negative curvature in DFT, and was followed down on both sides. A lower path, or another reaction altogether, may exist.", "clusters": "A value “on a cluster” is the slab's in HSE06-D3(BJ), plus the named method's less HSE06-D3(BJ)'s on H14Ge5Sn, which is cut from each structure around the reacting atoms, with H on its 10 cut bonds. A gas is its own cluster. Those runs are our DFT code's, all-electron and scalar-relativistic, with the functionals in x2c-TZVPPall with added diffuse functions, and with no counterpoise correction. CCSD(T) is on restricted Hartree–Fock orbitals, with a frozen core and frozen natural orbitals, in x2c-TZVPPall, and MP2 adds the step to x2c-QZVPPall with diffuse functions, without extrapolating. Whatever the cluster leaves out, such as most of a molecule's binding by dispersion, stays the hybrid's. As a test of the cut, the change from r²SCAN+rVV10 to HSE06-D3(BJ) in the barrier differs by 0.00 eV between cluster and slab, or 0% of that value.", "zero_point_terms": "They are harmonic, from the vibrations of 10 atoms at and around the reacting bonds, with all the others held. Each is for r²SCAN+rVV10's own states, and needn't suit a method whose value is between others.", "warnings": "The optimiser's points go through the program's interface for dynamics, which can warn of a trajectory's energy whenever the search jumps to an unrelated structure. A real change of electronic state at a given structure shows against its single point, and is then listed as a doubt."}, "known_errors": ["This sort of step missed our check against measurements. Against 6 measured barriers to the desorption of H₂ from Si, Ge and diamond, and of HCl and HBr from Ge, with zero-point terms added and the lowest of our mechanisms for each, r²SCAN+rVV10 was off by 0.33 eV on average (15% of their mean size), and too high in 4. On the same structures the error was 0.34 eV (15%) in HSE06-D3(BJ), 0.43 eV (19%) in rev-vdW-DF2, 0.49 eV (21%) in RPBE. Of 8 differences over 0.3 eV between those cases, r²SCAN+rVV10 had the right sign in 8, and was off by 0.63 eV (39%) on average. Most of the references rest on desorption peaks with an assumed prefactor, and are uncertain by about 15%. The largest misses, on diamond, are each for one mechanism. ", "In 94 random steps of this kind, a second search with two to four times the tries found a path more than 0.1 eV lower, or one with no barrier, in 6, where barriers averaged 1.0 eV. Six slower ones hadn't ended, and neither search can find a mechanism that wasn't among its routes.", "On our structures, mostly of non-metals, VASP's single points repeated 133 of r²SCAN+rVV10's barriers to 0.008 eV on average (1% of their mean size), and 159 reaction energies to 0.012 eV (1%). A finer k-mesh moved such values by under 0.01 eV on average (under 1%), and by 0.17 eV at most.", "Energies are electronic ones, extrapolated to no smearing, with no zero-point, thermal or entropy terms and no spin–orbit coupling. They hold for this slab and coverage, and the slab's size wasn't varied for this case."], "doubts": ["Some of these results are doubtful; see the notes after them."], "reacting_bonds": {"site_and_mechanism": "the two groups join and leave", "bonds_to_form": ["H83–H84"], "bonds_to_break": ["Ge8–H83", "Sn4–H84"], "pairs_that_the_search_drew_together": ["Ge8–H84"]}, "outcome": "One saddle was found on the path.", "values": [{"quantity": "barrier", "definition": "The energy of the saddle less that of the surface before the step. The path itself starts 0.82 eV above the latter, and no barrier between those two was calculated.", "eV": {"r²SCAN+rVV10": 1.93, "CCSD(T) on a cluster": 2.13, "HSE06-D3(BJ)": 1.98, "rev-vdW-DF2": 1.64, "RPBE": 1.68, "ωB97M-V on a cluster": 2.18}, "agreement": "The slab's 3 methods with dispersion span 0.34 eV, or 18% of r²SCAN+rVV10's value.", "zero_point_term_to_add_eV": {"r²SCAN+rVV10": -0.09}}, {"quantity": "reverse barrier", "definition": "The energy of the saddle less that of the path's end.", "eV": {"r²SCAN+rVV10": 1.01, "CCSD(T) on a cluster": 1.18, "HSE06-D3(BJ)": 1.05, "rev-vdW-DF2": 1.17, "RPBE": 1.27, "ωB97M-V on a cluster": 1.12}, "agreement": "The slab's 3 methods with dispersion span 0.16 eV, or 16% of r²SCAN+rVV10's value.", "zero_point_term_to_add_eV": {"r²SCAN+rVV10": -0.01}}, {"quantity": "reaction energy", "definition": "The energy of the products apart less that of the surface before the step. It's negative where the step releases energy. The surface after is the lowest of 3 relaxed forms.", "eV": {"r²SCAN+rVV10": 0.96, "CCSD(T) on a cluster": 1.02, "HSE06-D3(BJ)": 1.01, "rev-vdW-DF2": 0.52, "RPBE": 0.38, "ωB97M-V on a cluster": 1.14}, "agreement": "The slab's 3 methods with dispersion agree on the sign, and span 0.49 eV, or 51% of r²SCAN+rVV10's value. RPBE, without dispersion, has the same sign as r²SCAN+rVV10.", "zero_point_term_to_add_eV": {"r²SCAN+rVV10": -0.11}}, {"quantity": "reaction energy before anything leaves", "definition": "The energy of the path's end less that of the surface before the step.", "eV": {"r²SCAN+rVV10": 0.92, "CCSD(T) on a cluster": 0.95, "HSE06-D3(BJ)": 0.93, "rev-vdW-DF2": 0.47, "RPBE": 0.41, "ωB97M-V on a cluster": 1.06}, "agreement": "The slab's 3 methods with dispersion agree on the sign, and span 0.46 eV, or 50% of r²SCAN+rVV10's value. RPBE, without dispersion, has the same sign as r²SCAN+rVV10.", "zero_point_term_to_add_eV": {"r²SCAN+rVV10": -0.08}}, {"quantity": "desorption energy of what leaves", "definition": "The energy of the products apart less that of the path's end. It includes the surface's relaxation afterwards, and no barrier to it was searched for.", "eV": {"r²SCAN+rVV10": 0.05, "CCSD(T) on a cluster": 0.06, "HSE06-D3(BJ)": 0.08, "rev-vdW-DF2": 0.05, "RPBE": -0.03, "ωB97M-V on a cluster": 0.08}, "agreement": "The slab's 3 methods with dispersion agree on the sign, and span 0.03 eV.", "zero_point_term_to_add_eV": {"r²SCAN+rVV10": -0.03}}], "rate_constants": {"about": "log₁₀ of rates in s⁻¹ over one saddle at one site, by harmonic transition-state theory. Each takes its method's energies, and r²SCAN+rVV10's quantum vibrations of the atoms that the zero-point terms cover, with those under 50 cm⁻¹ raised to that. The spread is that of the methods with dispersion. It isn't the whole error, since tunnelling, other paths, anharmonic motion and the other atoms' entropy are left out. None is given where a barrier is too low for the theory, or from a molecule that the method binds by under 3kT. They haven't been checked against measurements, and aren't rates of growth or etching.", "tables": [{"of": "From the surface before the step over the saddle.", "rates": [{"celsius": 300, "log10_per_second": {"r²SCAN+rVV10": -2.8, "CCSD(T) on a cluster": -4.6, "HSE06-D3(BJ)": -3.3, "rev-vdW-DF2": -0.3, "RPBE": -0.7, "ωB97M-V on a cluster": -5.0}, "spread_in_decades": 4.7}, {"celsius": 400, "log10_per_second": {"r²SCAN+rVV10": -0.4, "CCSD(T) on a cluster": -1.9, "HSE06-D3(BJ)": -0.7, "rev-vdW-DF2": 1.8, "RPBE": 1.5, "ωB97M-V on a cluster": -2.2}, "spread_in_decades": 4.0}, {"celsius": 500, "log10_per_second": {"r²SCAN+rVV10": 1.5, "CCSD(T) on a cluster": 0.2, "HSE06-D3(BJ)": 1.1, "rev-vdW-DF2": 3.3, "RPBE": 3.1, "ωB97M-V on a cluster": -0.2}, "spread_in_decades": 3.5}]}]}, "states": {"about": "All of these are r²SCAN+rVV10's, unless a key names another method. An atom's number is its place in the cell, and a bonded neighbour is any atom within about 1.3 times the sum of the covalent radii, which at a saddle can be a mere contact. Energies count from the surface before the step, with any arriving gas far away. An imaginary wavenumber is from DFT's curvature along a direction that the optimiser's model gave, so its size is a lower limit. Stiff vibrations are the harmonic ones above 1300 cm⁻¹, of the atoms around the reacting bonds alone. Bader's charges are left out where their basins were doubtful, and on a slab with covalent bonds between like atoms, where their signs can mislead. Löwdin's are on another scale, and are too positive by the electrons that their orbitals miss, as their mean shows. A slab's gap and edges are those of the whole thin slab at its k-points, surface states and underside included, so they aren't the material's own. Those points omit Γ, so they can overstate even the slab's gap, and serve only to compare states. Where a molecule has no bound empty level, its LUMO is a state of its box. The dipole is the whole cell's, and is positive where its positive end is on top.", "in_order": [{"state": "the surface before the step", "is": "a minimum", "energy_eV": 0.0, "lengths_Å": {"H83–H84": 4.12, "Ge8–H83": 1.54, "Sn4–H84": 1.72, "Ge8–H84": 3.62}, "stiff_vibrations_per_cm": [1848, 2040, 2044, 2046], "bonded_neighbours_Å": {"Sn4": "H84 1.72, Ge7 2.59, Ge8 2.59, Ge16 2.62", "Ge8": "H83 1.54, Ge5 2.41, Ge20 2.43, Sn4 2.59", "H83": "Ge8 1.54", "H84": "Sn4 1.72"}, "loewdin_charges_e": {"Sn4": 0.34, "Ge8": 0.02, "H83": -0.02, "H84": -0.08, "mean of all atoms": 0.03}, "gap_eV": {"r²SCAN+rVV10": 2.12, "HSE06-D3(BJ)": 2.47}, "band_edges_from_the_vacuum_eV": {"r²SCAN+rVV10": {"highest_filled": -4.96, "lowest_empty": -2.84}, "HSE06-D3(BJ)": {"highest_filled": -5.13, "lowest_empty": -2.65}}, "dipole_e_Å": 0.01}, {"state": "the path's start", "is": "a minimum", "energy_eV": 0.82, "lengths_Å": {"H83–H84": 2.37, "Ge8–H83": 1.54, "Sn4–H84": 1.99, "Ge8–H84": 1.59}, "other_bonds_since_the_reactants": "Sn4–Ge8 parted"}, {"state": "the saddle", "is": "a saddle", "energy_eV": 1.93, "lengths_Å": {"H83–H84": 1.19, "Ge8–H83": 1.67, "Sn4–H84": 2.37, "Ge8–H84": 1.64}, "angles_deg": {"Ge8–H83–H84": 68, "Sn4–H84–H83": 156}, "imaginary_wavenumber_per_cm": 1205, "stiff_vibrations_per_cm": [1623, 1686, 2004, 2053], "bonded_neighbours_Å": {"Sn4": "Ge7 2.68, Ge16 2.72, Ge8 2.83", "Ge8": "H84 1.64, H83 1.67, Ge5 2.43, Ge20 2.43, Sn4 2.83", "H83": "Ge8 1.67", "H84": "Ge8 1.64"}, "loewdin_charges_e": {"Sn4": 0.09, "Ge8": 0.05, "H83": 0.05, "H84": 0.14, "mean of all atoms": 0.03}, "gap_eV": {"r²SCAN+rVV10": 1.78, "HSE06-D3(BJ)": 2.15}, "dipole_e_Å": 0.04}, {"state": "the path's end", "is": "a minimum", "energy_eV": 0.92, "lengths_Å": {"H83–H84": 0.74, "Ge8–H83": 3.44, "Sn4–H84": 4.19, "Ge8–H84": 3.28}, "stiff_vibrations_per_cm": [2011, 2038, 4387], "bonded_neighbours_Å": {"Sn4": "Ge8 2.62, Ge7 2.68, Ge16 2.79", "Ge8": "Ge5 2.42, Ge20 2.43, Sn4 2.62", "H83": "H84 0.74", "H84": "H83 0.74"}, "loewdin_charges_e": {"Sn4": 0.12, "Ge8": 0.11, "H83": 0.03, "H84": 0.04, "mean of all atoms": 0.03}, "gap_eV": {"r²SCAN+rVV10": 1.03, "HSE06-D3(BJ)": 1.38}, "dipole_e_Å": -0.02}, {"state": "the surface after the step", "is": "a minimum", "stiff_vibrations_per_cm": [2011, 2038], "bonded_neighbours_Å": {"Sn4": "Ge8 2.62, Ge7 2.68, Ge16 2.79", "Ge8": "Ge5 2.42, Ge20 2.43, Sn4 2.62"}, "loewdin_charges_e": {"Sn4": 0.12, "Ge8": 0.1, "mean of all atoms": 0.03}, "gap_eV": {"r²SCAN+rVV10": 0.99, "HSE06-D3(BJ)": 1.34}, "band_edges_from_the_vacuum_eV": {"r²SCAN+rVV10": {"highest_filled": -4.98, "lowest_empty": -3.98}, "HSE06-D3(BJ)": {"highest_filled": -5.12, "lowest_empty": -3.78}}, "dipole_e_Å": -0.03}, {"state": "the leaving gas", "is": "a molecule of H₂", "lengths_Å": {"H83–H84": 0.74}, "stiff_vibrations_per_cm": [4428], "bonded_neighbours_Å": {"H83": "H84 0.74", "H84": "H83 0.74"}, "loewdin_charges_e": {"H83": 0.04, "H84": 0.04, "mean of all atoms": 0.04}, "homo_lumo_gap_eV": {"r²SCAN+rVV10": 10.91, "HSE06-D3(BJ)": 11.49}}]}, "structures": {"about": "Positions in Å of the reacting groups and the atoms that hold them, with the vacuum along +z. The slab is periodic in its plane, so two bonded atoms may be printed a cell apart. The minima and saddles are r²SCAN+rVV10's.", "the path's start": "Sn4 1.78 3.74 15.88; Ge5 6.02 4.21 15.17; Ge7 -0.03 5.61 15.26; Ge8 4.30 5.91 15.21; Ge16 2.00 2.89 13.32; Ge20 4.01 7.14 13.16; H83 4.55 6.85 16.40; H84 2.85 5.40 15.63", "the saddle": "Sn4 1.97 3.91 15.86; Ge5 6.08 4.19 15.19; Ge7 0.03 5.66 15.26; Ge8 4.08 5.54 14.93; Ge16 2.01 2.89 13.34; Ge20 3.97 7.16 13.12; H83 4.24 6.53 16.27; H84 3.29 5.82 16.34", "the path's end": "Sn4 1.86 3.89 15.93; Ge5 5.95 4.24 15.13; Ge7 -0.04 5.65 15.26; Ge8 3.79 5.32 14.90; Ge16 2.07 2.91 13.32; Ge20 3.97 7.07 13.22; H83 5.08 6.89 17.68; H84 4.48 6.50 17.88"}, "notes_on_the_results": {"doubts": ["As relaxed, the path's start differs from the surface as it was built and described: it has gained 1 Ge–H bond.", "The path's start lies 0.82 eV above the surface before the step. No path up to it was converged, so a higher saddle may lie there."]}, "run_times": ["relaxations with the learned potential PET-MAD and D3(BJ) (84 atoms): 23 s on 8 vCPUs (Intel Xeon).", "search for the step's paths with the learned potential PET-MAD and D3(BJ) (84 atoms): 585 s on 16 vCPUs (Intel Xeon).", "r²SCAN+rVV10 relaxation in our DFT code, with the learned potential PET-MAD choosing the steps, 4 runs (82 to 84 atoms): 57 to 203 s each on 16 vCPUs (AMD EPYC, Intel Xeon).", "r²SCAN+rVV10 single point in our DFT code, with a search for lower electronic states, 8 runs (82 to 84 atoms): 98 to 3,101 s each on 16 vCPUs (AMD EPYC, Intel Xeon).", "r²SCAN+rVV10 search for saddles and their ends in our DFT code, with the learned potential PET-MAD choosing the steps (84 atoms): 730 s on 16 vCPUs (AMD EPYC).", "r²SCAN+rVV10 relaxation of a molecule in our DFT code, with the learned potential PET-MAD choosing the steps (2 atoms): 21 s on 8 vCPUs (Intel Xeon).", "r²SCAN+rVV10 single point of a molecule in our DFT code, with a search for lower electronic states (2 atoms): 41 s on 8 vCPUs (Intel Xeon).", "rev-vdW-DF2 single point of a molecule in our DFT code, with a search for lower electronic states (2 atoms): 8 s on 8 vCPUs (AMD EPYC).", "RPBE single point of a molecule in our DFT code, with a search for lower electronic states (2 atoms): 13 s on 8 vCPUs (Intel Xeon).", "HSE06-D3(BJ) single point of a molecule in our DFT code, with a search for lower electronic states (2 atoms): 16 s on 8 vCPUs (Intel Xeon).", "rev-vdW-DF2 single point in our DFT code, with a search for lower electronic states (84 atoms): 242 s on 16 vCPUs (AMD EPYC).", "RPBE single point in our DFT code, with a search for lower electronic states (84 atoms): 83 s on 16 vCPUs (AMD EPYC).", "HSE06-D3(BJ) single point in our DFT code, with a search for lower electronic states (84 atoms): 2,782 s on 16 vCPUs (Intel Xeon).", "rev-vdW-DF2 single points on 3 structures in our DFT code, with a search for lower electronic states (84 atoms): 629 s on 16 vCPUs (Intel Xeon).", "RPBE single points on 3 structures in our DFT code, with a search for lower electronic states (84 atoms): 387 s on 16 vCPUs (AMD EPYC).", "HSE06-D3(BJ) single points on 3 structures in our DFT code, with a search for lower electronic states (84 atoms): 2,734 s on 16 vCPUs (AMD EPYC).", "r²SCAN+rVV10 force constants by finite differences in our DFT code, 4 runs (82 to 84 atoms): 1,134 to 1,649 s each on 16 vCPUs (AMD EPYC, Intel Xeon).", "r²SCAN+rVV10 force constants by finite differences in our DFT code (2 atoms): 44 s on 8 vCPUs (Intel Xeon).", "single points of a molecule or a capped cluster in HSE06-D3(BJ), ωB97M-V, r²SCAN+rVV10, in a triple-zeta basis, in our DFT code, 5 runs (2 to 20 atoms): 6 to 56 s each on 8 vCPUs (Intel Xeon).", "CCSD(T) of a molecule or a capped cluster in a triple-zeta basis, with MP2 in a quadruple-zeta one, in our DFT code, 4 runs (18 to 20 atoms): 72 to 78 s each on 32 vCPUs (Intel Xeon).", "CCSD(T) of a molecule or a capped cluster in a triple-zeta basis, with MP2 in a quadruple-zeta one, in our DFT code (2 atoms): 6 s on 8 vCPUs (Intel Xeon)."]}